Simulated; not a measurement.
{"formula": "Ca3PdCu8", "space_group": "R3m", "property": "relaxed structure and formation energy", "method": {"name": "r²SCAN", "program": "dft", "known_error": "On alloys and other crystals with few anions or none in our tests, it missed measured formation enthalpies by 0.05 eV per atom and volumes by 1.5% on average. Its competing phases and elements may have used any of our builds. Put on one zero, their energies agreed within 0.13 meV per atom in nine of ten, but about one magnetic run in fifty ended in another state."}, "notes": ["A learned potential took the relaxation's first steps, and DFT finished it. No distortion of lower symmetry was looked for, except any that an order of spins or orbitals brings, so the crystal may be unstable against one.", "The hull is built from a list of measured and predicted phases of these elements, in the same method. Most of those were relaxed by a learned potential and then loosely by DFT, which in a few left the potential's cell as it was.", "In our tests the cohesive energies of 22 transition metals missed by 0.4 eV per atom on average, and a compound carries its elements' errors in proportion.", "The states at the Fermi level are averaged over about 0.1 eV.", "A label such as Ca1 counts that element's sites, in the structure's order.", "The formation energy is relative to fcc Ca, fcc Pd (ferromagnetic in r²SCAN, unlike the real metal; the moments lower that metal by about 10 meV per Pd atom) and fcc Cu.", "Our list of phases has no other structure of this formula, so none was compared."], "values": {"formation_energy_eV_per_atom": -0.13, "energy_above_hull_meV_per_atom": 89, "cohesive_energy_eV_per_atom": 3.59, "band_gap_eV": 0.0, "states_at_fermi_level_per_eV_per_atom": 0.4, "unenhanced_sommerfeld_coefficient_mJ_per_K2_per_mol_of_atoms": 0.94, "density_g_per_cm3": 6.48, "volume_Å3_per_atom": 15.69, "magnetic_order": "none", "dimensions_of_bonding": 3, "is_polar": true, "nearest_neighbours_Å": {"Cu–Cu": 2.51, "Pd–Cu": 2.82, "Ca–Cu": 2.83}, "neighbours": {"Ca1": "12 Cu (3 at 2.83, 3 at 2.96 and 6 at 3.05 Å), 3 Pd at 3.03 Å and 1 Ca at 3.27 Å", "Ca2": "12 Cu (3 at 2.99, 6 at 3.00 and 3 at 3.06 Å) and 4 Ca (3 at 3.24 and 1 at 3.27 Å)", "Ca3": "12 Cu (6 at 2.88, 3 at 3.05 and 3 at 3.30 Å), 1 Pd at 3.01 Å and 3 Ca at 3.24 Å", "Pd": "12 Cu (3 at 2.82, 3 at 2.97 and 6 at 3.05 Å) and 4 Ca (1 at 3.01 and 3 at 3.03 Å)", "Cu1": "6 Cu (3 at 2.51 and 3 at 2.53 Å), 3 Ca at 2.96 Å and 3 Pd at 2.97 Å [icosahedron]", "Cu2": "6 Cu (3 at 2.59 and 3 at 2.61 Å) and 6 Ca (3 at 2.99 and 3 at 3.05 Å) [icosahedron]", "Cu3": "6 Cu (3 at 2.53, 2 at 2.57 and 1 at 2.59 Å), 1 Pd at 2.82 Å and 5 Ca (2 at 3.00, 2 at 3.05 and 1 at 3.30 Å) [icosahedron]", "Cu4": "6 Cu at 2.51 to 2.61 Å, 4 Ca (1 at 2.83, 2 at 2.88 and 1 at 3.06 Å) and 2 Pd at 3.05 Å [icosahedron]"}, "lowest_mixture_of_other_formulas": [{"formula": "CaCu5", "space_group": "P6/mmm", "share_of_atoms": 0.792, "formation_energy_eV_per_atom": -0.115, "structure_is_from": "the Materials Project"}, {"formula": "Ca3Pd2", "space_group": "R-3", "share_of_atoms": 0.174, "formation_energy_eV_per_atom": -0.621, "structure_is_from": "the Materials Project"}, {"formula": "Ca2Pd2Cu", "space_group": "Immm", "share_of_atoms": 0.035, "formation_energy_eV_per_atom": -0.573, "structure_is_by_analogy": true}], "energy_above_that_mixture_meV_per_atom": 89}, "structure": {"cell": {"a": 5.096, "c": 25.117}, "sites": [["Ca", "3a", 0, 0, 0], ["Ca", "3a", 0, 0, 0.13], ["Ca", "3a", 0, 0, 0.5176], ["Pd", "3a", 0, 0, 0.6375], ["Cu", "3a", 0, 0, 0.3188], ["Cu", "3a", 0, 0, 0.8189], ["Cu", "9b", 0.1679, 0.8321, 0.4004], ["Cu", "9b", 0.1688, 0.8312, 0.9041]], "relaxed_in": "r²SCAN", "before_relaxation": {"source": "a calculated one from the Alexandria database", "space_group": "R3m", "cell": {"a": 5.148, "c": 25.509}, "sites": [["Ca", "3a", 0, 0, 0], ["Ca", "3a", 0, 0, 0.1303], ["Ca", "3a", 0, 0, 0.5178], ["Pd", "3a", 0, 0, 0.6373], ["Cu", "3a", 0, 0, 0.319], ["Cu", "3a", 0, 0, 0.8191], ["Cu", "9b", 0.1678, 0.8322, 0.4004], ["Cu", "9b", 0.1685, 0.8315, 0.9042]]}}, "notes_on_the_results": {"notes": ["No lower state came from starting with parallel spins."]}, "run_times": {"relaxation_and_ground_state": ["The learned potential PET-MAD, first guess at the structure, which DFT may not use (12 atoms): 8 s on 4 vCPUs (AMD EPYC).", "r²SCAN single point, 5 runs (12 atoms): from 9 s (49 k-points, spin-polarised) to 46 s (500 k-points) on 4 vCPUs, summing to 2.1 min.", "r²SCAN relaxation (12 atoms, 242 k-points, 4 steps): 13 s on 16 vCPUs (Intel Xeon).", "r²SCAN single point with band energies (12 atoms, 256 k-points, bands at 150 k-points): 26 s on 16 vCPUs (Intel Xeon).", "Together these used 19 vCPU-minutes."]}}